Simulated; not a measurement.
{"formula": "Si3N4", "crystal": "β-Si3N4", "space_group": "P6_3/m", "property": "how much a point defect lowers the lattice thermal conductivity", "of": {"defect": "Rh on Si's site", "site": "6h (0.1754, 0.406, 0.25)", "charge": 1, "unpaired_electrons": 0, "guest's_distance_from_that_site_in_r²SCAN_Å": 0.23, "masses_amu": {"Rh": 102.9, "Si": 28.1}, "1e20_per_cm3_as_percent_of_the_atoms": 0.1}, "series": ["Defects on Si's site in β-Si3N4, at a charge of +1, as scatterers of heat", "Rh on Si's site in β-Si3N4, at each charge, as a scatterer of heat", "Rh on Si's site in different crystals, at a charge of +1, as a scatterer of heat"], "method": {"programs": "VASP 6.6.1 for the forces, phono3py 4.13 for three-phonon scattering and the Boltzmann equation, FourPhonon 1.3 for four-phonon scattering, and our own scripts for the sum over the three lowest branches, isotope scattering (by Tamura's formula), relaxations, force constants and T-matrix", "steps": ["The defect's spin and starting structure were taken from a separate search of ours in VASP, among several structures. By that search's energies in r²SCAN, set against HSE06's band edges, this is its stable charge for Fermi levels from 0 to 1.4 eV above the valence-band top, in a gap of 5.77 eV.", "It was relaxed in r²SCAN in supercells of 84 and 210 sites, and from r²SCAN's structure in HSE06 and in PBEsol in 84, each at that method's own lattice constants, in a uniform background charge. Its distances and stretching constants are given for the large supercell in r²SCAN, and for the small one in the other two.", "In each of those, force constants were calculated for the guest and its first neighbours, and for any far-moved or spin-bearing atoms and their neighbours, by moves of ±0.02 Å, with symmetry used for equivalent atoms. In r²SCAN's small supercell that was done for the nearest 17 atoms, out to about the second neighbours, and every method takes the outer ones' part from there. HSE06 and PBEsol take the change from the small supercell to the large one from r²SCAN. Further out, to about 9 Å, the change in the force constants comes from the defect's strain and the pure crystal's third-order constants.", "Each phonon's rate of scattering is the T-matrix's, which holds to all orders for one defect in an endless crystal (after Mingo and others, 2010). It's averaged over the defect's orientations, multiplied by the concentration, and added to the phonon's other rates. A rate that is given for a frequency is a weighted mean over the phonons within about 12% of it, each scaled to it as the fourth power (or within about 20% and as the square, for the pure crystal's). So near a sharp resonance it can be far from the rate at that very frequency. Mass and bonds interfere, so their separate parts don't add up to the whole. A resonance here is a frequency at which one scattering channel's phase shift rises through an odd multiple of π/2, where that channel scatters as strongly as it can. It may be sharp or very broad, and is counted only if the shift goes on by at least 0.1π before it falls back. The shifts are found with the crystal's spectrum smoothed over about 0.2% of its highest frequency, so a resonance that needs a sharper feature of that spectrum, such as a flat band's edge, isn't counted. In 200 tests on coarser grids of frequencies and wavevectors, 96% gave the same result within 3%. In the others the lowest resonance moved by up to 60%, or was found on only one grid.", "The pure crystal was relaxed in each method, at 0 K and with no thermal expansion. HSE06's was relaxed in r²SCAN with the hybrid's change in the forces and stress added, as found in a supercell of 84 atoms.", "Its harmonic force constants come from moving each atom by ±0.02 Å, in r²SCAN in a supercell of 210 atoms. HSE06's and PBEsol's are those, plus the method's own difference from r²SCAN in 84 atoms. Each supercell has one k-point, away from Γ, and a cutoff of 420 eV. The dipoles' long-range part has VASP's Born charges in PBEsol, and the electronic permittivity in r²SCAN from our DFT code. It's multiplied by 1.01 in HSE06 and 0.93 in PBEsol, as fitted to their distant force constants.", "Its third- and fourth-order constants were fitted to the forces in small, randomly shaken supercells, in r²SCAN and in PBEsol. HSE06 has no fit of its own. It takes r²SCAN's, with the third order multiplied by 1.01, the ratio of the two methods' cubic forces in one shaken supercell.", "The conductivity is the lattice's alone, with three-phonon, four-phonon and natural isotope scattering, and is a mean over directions unless one is named. Relaxation times were summed over a mesh of 1,701 wavevectors, except in the three lowest branches, which our own script summed over 6,000 distinct ones that crowd towards Γ. There the three- and four-phonon rates are interpolated, with the three-phonon ones near Γ calculated on meshes two and four times as fine. For longer waves than were calculated, both are taken to fall as the square of the frequency. What the full solution of the Boltzmann equation adds to the relaxation times' result was taken from a mesh of 275 wavevectors, and the tunnelling between branches was added."], "known_error": "This method missed our pass mark against measurements at 300 K. For 11 impurities that give few free carriers, r²SCAN's added thermal resistivity is typically off by a factor of 1.6, either way, where the mark was 1.5. The worst three are off by 2.5 to 3, and the conductivity itself typically by 22%. Of 21 pairs of their samples that differ clearly, 15 are in the right order. A twelfth impurity gave no result. It's much worse for dopants that give free carriers. For five in Si, 3C-SiC and GaN, the measured added resistivity is typically four times r²SCAN's, and can be far more, probably because the carriers' own scattering is left out. So these values aren't those of a crystal with that many free carriers. The change in the force constants is cut off beyond the nearest atoms, in every method alike. Against r²SCAN's own forces for a frozen sound wave, on ten dopants, that put the bonds' part of the scattering off by about 10% in the middle of the acoustic band, and by a typical factor of 1.5 (2.7 at worst) at the lowest frequencies tested, either way. Against published calculations of 12 defects, r²SCAN's added resistivity is within 40% for nine. For three shallow dopants it's about two to four times smaller than theirs, which we haven't explained."}, "results": {"r²SCAN": {"mean_conductivity_at_300_K_without_free_carriers_W_per_m_K": {"pure": 208, "1e17 per cm³": 207, "1e18 per cm³": 196, "1e19 per cm³": 146, "1e20 per cm³": 67.6, "1e21 per cm³": 25.5}, "defects_per_cm3_that_lower_it_by": {"a tenth": 1.9e+18, "half": 3.3e+19}, "with_1e20_defects_per_cm3": {"fall_at_300_K_percent": 67, "added_thermal_resistivity_at_300_K_m_K_per_kW": 10, "conductivity_at_300_K_with_part_of_the_scattering_W_per_m_K": {"the change of mass alone": 98.1, "the change of the bonds alone": 91.0}, "other_conductivities_W_per_m_K": {"across c, at 300 K": {"pure": 143, "with_defects": 52.5}, "along c, at 300 K": {"pure": 337, "with_defects": 98.0}, "at 200 K": {"pure": 395, "with_defects": 94.9}, "at 400 K": {"pure": 137, "with_defects": 54.5}, "at 600 K": {"pure": 80.8, "with_defects": 40.4}, "with boundaries that limit free paths to 20 nm, at 300 K": {"pure": 25.1, "with_defects": 16.3}, "with boundaries that limit free paths to 100 nm, at 300 K": {"pure": 66.8, "with_defects": 27.6}, "with boundaries that limit free paths to 1000 nm, at 300 K": {"pure": 143, "with_defects": 39.7}}, "below_which_half_of_the_heat_is_carried_by_relaxation_times_at_300_K": {"frequency_THz": {"pure": 5.0}, "free_path_nm": {"pure": 260}}, "mean_scattering_rates_of_phonons_at_300_K_per_ns": {"2 THz": {"by_the_defects": 4.7, "by_their_mass_alone": 1.1, "by_their_bonds_alone": 1.5, "in_the_pure_crystal": 5.8}, "3 THz": {"by_the_defects": 150, "by_their_mass_alone": 10, "by_their_bonds_alone": 19, "in_the_pure_crystal": 13}, "4 THz": {"by_the_defects": 380, "by_their_mass_alone": 38, "by_their_bonds_alone": 52, "in_the_pure_crystal": 17}, "6 THz": {"by_the_defects": 150, "by_their_mass_alone": 180, "by_their_bonds_alone": 180, "in_the_pure_crystal": 37}, "8 THz": {"by_the_defects": 160, "by_their_mass_alone": 91, "by_their_bonds_alone": 160, "in_the_pure_crystal": 52}, "12 THz": {"by_the_defects": 140, "by_their_mass_alone": 63, "by_their_bonds_alone": 120, "in_the_pure_crystal": 86}}}, "lowest_resonance": {"frequency_THz": 3.5}, "the_guest's_neighbours": [{"to": "1 N", "distance_Å": 1.82, "stretching_constant_eV_per_Å2": 23.8}, {"to": "2 N", "distance_Å": 1.92, "stretching_constant_eV_per_Å2": 15.3}, {"to": "1 N", "distance_Å": 1.95, "stretching_constant_eV_per_Å2": 12.0}], "Si's_neighbours_in_the_pure_crystal": [{"to": "4 N", "distance_Å": 1.73, "stretching_constant_eV_per_Å2": 15.8}], "principal_stiffnesses_against_moving_that_atom_alone_eV_per_Å2": {"Rh": [18.5, 31.5, 42.5], "Si in the pure crystal": [33.6, 36.5, 38.8]}}, "HSE06": {"mean_conductivity_at_300_K_without_free_carriers_W_per_m_K": {"pure": 207, "1e17 per cm³": 206, "1e18 per cm³": 196, "1e19 per cm³": 146, "1e20 per cm³": 67.8, "1e21 per cm³": 25.7}, "defects_per_cm3_that_lower_it_by": {"a tenth": 2e+18, "half": 3.3e+19}, "with_1e20_defects_per_cm3": {"fall_at_300_K_percent": 67, "added_thermal_resistivity_at_300_K_m_K_per_kW": 9.9, "conductivity_at_300_K_with_part_of_the_scattering_W_per_m_K": {"the change of mass alone": 97.9, "the change of the bonds alone": 91.4}, "other_conductivities_W_per_m_K": {"across c, at 300 K": {"pure": 143, "with_defects": 52.3}, "along c, at 300 K": {"pure": 336, "with_defects": 98.7}, "at 200 K": {"pure": 391, "with_defects": 94.4}, "at 400 K": {"pure": 137, "with_defects": 54.8}, "at 600 K": {"pure": 81.0, "with_defects": 40.7}, "with boundaries that limit free paths to 20 nm, at 300 K": {"pure": 25.3, "with_defects": 16.6}, "with boundaries that limit free paths to 100 nm, at 300 K": {"pure": 67.2, "with_defects": 28.2}, "with boundaries that limit free paths to 1000 nm, at 300 K": {"pure": 143, "with_defects": 40.2}}, "below_which_half_of_the_heat_is_carried_by_relaxation_times_at_300_K": {"frequency_THz": {"pure": 5.0}, "free_path_nm": {"pure": 260}}, "mean_scattering_rates_of_phonons_at_300_K_per_ns": {"2 THz": {"by_the_defects": 4.9, "by_their_mass_alone": 1.1, "by_their_bonds_alone": 1.5, "in_the_pure_crystal": 6.0}, "3 THz": {"by_the_defects": 220, "by_their_mass_alone": 10, "by_their_bonds_alone": 24, "in_the_pure_crystal": 13}, "4 THz": {"by_the_defects": 280, "by_their_mass_alone": 38, "by_their_bonds_alone": 46, "in_the_pure_crystal": 17}, "6 THz": {"by_the_defects": 160, "by_their_mass_alone": 180, "by_their_bonds_alone": 150, "in_the_pure_crystal": 37}, "8 THz": {"by_the_defects": 160, "by_their_mass_alone": 90, "by_their_bonds_alone": 150, "in_the_pure_crystal": 53}, "12 THz": {"by_the_defects": 140, "by_their_mass_alone": 63, "by_their_bonds_alone": 120, "in_the_pure_crystal": 86}}}, "lowest_resonance": {"frequency_THz": 3.3}, "the_guest's_neighbours": [{"to": "1 N", "distance_Å": 1.8, "stretching_constant_eV_per_Å2": 25.8}, {"to": "2 N", "distance_Å": 1.9, "stretching_constant_eV_per_Å2": 16.2}, {"to": "1 N", "distance_Å": 1.93, "stretching_constant_eV_per_Å2": 13.0}], "Si's_neighbours_in_the_pure_crystal": [{"to": "4 N", "distance_Å": 1.73, "stretching_constant_eV_per_Å2": 16.1}], "principal_stiffnesses_against_moving_that_atom_alone_eV_per_Å2": {"Rh": [19.4, 33.9, 45.5], "Si in the pure crystal": [33.9, 37.0, 39.3]}}, "PBEsol": {"mean_conductivity_at_300_K_without_free_carriers_W_per_m_K": {"pure": 165, "1e17 per cm³": 164, "1e18 per cm³": 156, "1e19 per cm³": 119, "1e20 per cm³": 56.0, "1e21 per cm³": 20.8}, "defects_per_cm3_that_lower_it_by": {"a tenth": 2.2e+18, "half": 3.7e+19}, "with_1e20_defects_per_cm3": {"fall_at_300_K_percent": 66, "added_thermal_resistivity_at_300_K_m_K_per_kW": 12, "conductivity_at_300_K_with_part_of_the_scattering_W_per_m_K": {"the change of mass alone": 82.6, "the change of the bonds alone": 72.8}, "other_conductivities_W_per_m_K": {"across c, at 300 K": {"pure": 113, "with_defects": 43.2}, "along c, at 300 K": {"pure": 267, "with_defects": 81.7}, "at 200 K": {"pure": 306, "with_defects": 76.1}, "at 400 K": {"pure": 110, "with_defects": 45.6}, "at 600 K": {"pure": 65.5, "with_defects": 33.9}, "with boundaries that limit free paths to 20 nm, at 300 K": {"pure": 23.3, "with_defects": 15.3}, "with boundaries that limit free paths to 100 nm, at 300 K": {"pure": 59.0, "with_defects": 25.2}, "with boundaries that limit free paths to 1000 nm, at 300 K": {"pure": 118, "with_defects": 35.3}}, "below_which_half_of_the_heat_is_carried_by_relaxation_times_at_300_K": {"frequency_THz": {"pure": 4.9}, "free_path_nm": {"pure": 210}}, "mean_scattering_rates_of_phonons_at_300_K_per_ns": {"2 THz": {"by_the_defects": 7.4, "by_their_mass_alone": 1.4, "by_their_bonds_alone": 2.5, "in_the_pure_crystal": 7.8}, "3 THz": {"by_the_defects": 220, "by_their_mass_alone": 12, "by_their_bonds_alone": 26, "in_the_pure_crystal": 17}, "4 THz": {"by_the_defects": 370, "by_their_mass_alone": 45, "by_their_bonds_alone": 67, "in_the_pure_crystal": 21}, "6 THz": {"by_the_defects": 160, "by_their_mass_alone": 160, "by_their_bonds_alone": 180, "in_the_pure_crystal": 45}, "8 THz": {"by_the_defects": 150, "by_their_mass_alone": 79, "by_their_bonds_alone": 140, "in_the_pure_crystal": 66}, "12 THz": {"by_the_defects": 140, "by_their_mass_alone": 59, "by_their_bonds_alone": 110, "in_the_pure_crystal": 110}}}, "lowest_resonance": {"frequency_THz": 3.4}, "the_guest's_neighbours": [{"to": "1 N", "distance_Å": 1.81, "stretching_constant_eV_per_Å2": 24.5}, {"to": "2 N", "distance_Å": 1.91, "stretching_constant_eV_per_Å2": 15.4}, {"to": "1 N", "distance_Å": 1.95, "stretching_constant_eV_per_Å2": 11.6}], "Si's_neighbours_in_the_pure_crystal": [{"to": "4 N", "distance_Å": 1.74, "stretching_constant_eV_per_Å2": 15.6}], "principal_stiffnesses_against_moving_that_atom_alone_eV_per_Å2": {"Rh": [17.6, 31.4, 42.6], "Si in the pure crystal": [31.8, 35.1, 37.2]}}}, "agreement": "At 300 K, 1e20 of these defects per cm³ lower the mean conductivity by 67% in r²SCAN, 67% in HSE06 and 66% in PBEsol. So the methods agree closely on the added resistivity, whose largest value is 1.19 times the smallest. Beside that of the Si that it replaces, the guest's mean stiffness is 15% lower in r²SCAN, 10% lower in HSE06 and 12% lower in PBEsol. In every method the changes of mass and of the bonds scatter about equally. The lowest resonance is at 3.5 THz in r²SCAN, 3.3 THz in HSE06 and 3.4 THz in PBEsol.", "structure": {"host": {"cell_in_Å": {"r²SCAN": {"a": 7.605, "c": 2.906}, "HSE06": {"a": 7.598, "c": 2.902}, "PBEsol": {"a": 7.626, "c": 2.911}}, "sites_in_r²SCAN": [["Si", "6h", 0.1754, 0.406, 0.25], ["N", "2c", 0.3333, 0.6667, 0.25], ["N", "6h", 0.3303, 0.299, 0.25]], "starting_structure": "a measured one from the Crystallography Open Database"}, "the_guest's_place_in_r²SCAN_as_fractions_of_the_cell": [0.166, 0.431, 0.25], "nearby_atoms_in_r²SCAN_in_Å_from_the_guest_with_x_along_a_and_y_in_the_plane_of_a_and_b": [["Rh", 0.0, 0.0, 0.0], ["N", 0.39, 1.78, 0.0], ["N", -0.66, -0.82, 1.61], ["N", -0.66, -0.82, -1.61], ["N", 1.76, -0.83, 0.0], ["N", -2.31, 1.46, 0.0], ["Si", -1.09, 2.7, 0.0], ["Si", 0.19, -0.19, -2.97], ["Si", 0.19, -0.19, 2.97], ["Si", 2.08, 2.31, 0.0], ["Si", -2.12, -1.74, 1.47], ["Si", -2.12, -1.74, -1.47], ["Si", 2.58, -1.31, 1.47], ["Si", 2.58, -1.31, -1.47], ["N", 0.37, 1.54, -2.87], ["N", 0.37, 1.54, 2.87], ["N", -2.06, -2.65, 0.0]]}, "notes": {"on all the methods": ["These values are for this defect alone, spread at random, with no clusters or precipitates. The higher concentrations may be far more than the crystal can dissolve.", "A charged defect comes with free carriers or with other defects that balance its charge, and their own scattering is left out, as is any heat that carriers conduct. For a shallow dopant, the free carriers can scatter more than the dopant does.", "The charge's pull on the ions is included only within the supercell. In 16 tests in r²SCAN, carrying it on to 11 Å by Coulomb's law typically raised the added resistivity by about 10% (from −4 to +21%), so it's probably a little low here, unless other charges screen that pull. The rates at the lowest frequencies typically rose by half, and at most nearly threefold, while some others fell. In 56 more tests it moved the lowest resonance by over 10% in about a tenth, and at most by a factor of two.", "In r²SCAN the defect has less symmetry in the small supercell than in the large one. So where HSE06 and PBEsol split neighbours or stiffnesses that are alike in r²SCAN, that's probably their small supercell's doing.", "Spin–orbit coupling is left out.", "In r²SCAN, the added resistivity at 1e20 per cm³ changes by 1.5% without the finest mesh of wavevectors, by relaxation times, and by 1.9% if the second neighbours' own force constants come from the strain alone.", "Our conductivity of pure β-Si3N4 is about twice the measured one in r²SCAN and HSE06, and 1.5 times in PBEsol. Li and others (1999) found 69 W/(m K) across c and 180 along it, in single grains of a ceramic, and Tatsumi, Togo and Tanaka (arXiv:1612.08480), who quote that, calculated nearly the same. We haven't explained the gap, though fresh force constants in PBEsol gave our own value again within 5%. So our conductivities, and the shares by which defects lower them, may be much too high.", "The pure crystal's own force constants and scattering rates were calculated once beforehand, in 600 core-hours, which the runs below leave out.", "VASP prints its BRMIX warning once in a charged cell's first, rough run, since that starts from neutral atoms' density. That one is harmless."]}, "run_times": ["r²SCAN relaxation in VASP (84 atoms): 430 s on 16 vCPUs (AMD EPYC).", "r²SCAN force constants in VASP, 3 runs (84 atoms): 654 to 3,005 s each on 16 vCPUs (AMD EPYC, Intel Xeon).", "the change in the force constants, and the supercell's stability, 4 runs: 1 to 2 s each on 4 vCPUs (AMD EPYC, Intel Xeon).", "r²SCAN relaxation in VASP (210 atoms): 962 s on 32 vCPUs (AMD EPYC).", "r²SCAN force constants in VASP, 4 runs (210 atoms): 1,481 to 2,215 s each on 32 vCPUs (AMD EPYC).", "the T-matrix, and the Boltzmann equation in phono3py, 3 runs: 186 to 201 s each on 16 vCPUs (AMD EPYC, Intel Xeon).", "the scattering's phase shifts, for any resonances, 3 runs: 60 to 89 s each on 16 vCPUs (AMD EPYC).", "HSE06 relaxation in VASP (84 atoms): 565 s on 16 vCPUs (AMD EPYC).", "HSE06 force constants in VASP, 3 runs (84 atoms): 797 to 1,759 s each on 16 vCPUs (Intel Xeon).", "PBEsol relaxation in VASP (84 atoms): 172 s on 16 vCPUs (AMD EPYC).", "PBEsol force constants in VASP (84 atoms): 832 s on 16 vCPUs (Intel Xeon)."]}